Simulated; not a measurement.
{"formula": "FeNi6Sb", "space_group": "P-6m2", "property": "relaxed structure and formation energy", "method": {"name": "r²SCAN", "program": "dft", "known_error": "On magnetic metals in our tests, it missed measured formation enthalpies by 0.08 eV per atom and volumes by 2% on average. Its competing phases and elements may have used any of our builds. Put on one zero, their energies agreed within 0.13 meV per atom in nine of ten, but about one magnetic run in fifty ended in another state."}, "notes": ["A learned potential took the relaxation's first steps, and DFT finished it. No distortion of lower symmetry was looked for, except any that an order of spins or orbitals brings, so the crystal may be unstable against one.", "The values with spin–orbit coupling rest on a further run, with no atom moved and the spins started along c. All the others leave it out.", "The hull is built from a list of measured and predicted phases of these elements, in the same method. Most of those were relaxed by a learned potential and then loosely by DFT, which in a few left the potential's cell as it was.", "In our tests the cohesive energies of 22 transition metals missed by 0.4 eV per atom on average, and a compound carries its elements' errors in proportion.", "The states at the Fermi level are averaged over about 0.1 eV.", "A label such as Ni1 counts that element's sites, in the structure's order.", "r²SCAN puts the magnetic metals Cr, Fe and Co too low in energy beside many of their compounds, so one that has been made can seem unstable, most of all where that element is among its competing phases. In our tests, the formation energies of CoSb, Co₂P, Zr₂Co, HfCo₂, FeGe, FeSi and Cr₃Si lay about 0.1 to 0.2 eV per atom above measured ones, but those of Pt's alloys with Cr or Fe (CrPt₃, FePt, FePt₃ and Fe₃Pt) lay about as far below.", "r²SCAN can give a metal moments that are too large, or that the real one lacks, and can choose the wrong order."], "values": {"formation_energy_eV_per_atom": -0.051, "energy_above_hull_meV_per_atom": 79, "cohesive_energy_eV_per_atom": 4.44, "band_gap_eV": 0.0, "states_at_fermi_level_per_eV_per_atom": 0.82, "unenhanced_sommerfeld_coefficient_mJ_per_K2_per_mol_of_atoms": 1.94, "density_g_per_cm3": 9.37, "volume_Å3_per_atom": 11.74, "magnetic_order": "ferromagnetic", "kind_of_order_is_decided_in_this_method": true, "net_moment_μB_per_formula_unit": 5.86, "formation_energy_with_spin_orbit_eV_per_atom": -0.049, "band_gap_with_spin_orbit_eV": 0.0, "states_at_fermi_level_with_spin_orbit_per_eV_per_atom": 0.8, "dimensions_of_bonding": 3, "is_polar": false, "nearest_neighbours_Å": {"Ni–Ni": 2.44, "Fe–Ni": 2.55, "Ni–Sb": 2.56}, "neighbours": {"Fe": "12 Ni (6 at 2.55 and 6 at 2.56 Å) [anticuboctahedron]", "Ni1": "8 Ni (2 at 2.44, 4 at 2.52 and 2 at 2.67 Å), 2 Fe at 2.56 Å and 2 Sb at 2.58 Å [anticuboctahedron]", "Ni2": "8 Ni (4 at 2.52, 2 at 2.54 and 2 at 2.58 Å), 2 Fe at 2.55 Å and 2 Sb at 2.56 Å [anticuboctahedron]", "Sb": "12 Ni (6 at 2.56 and 6 at 2.58 Å) [anticuboctahedron]"}, "shortest_distances_of_other_pairs_Å": {"Fe–Sb": 3.61}, "lowest_mixture_of_other_formulas": [{"formula": "FeNi8", "space_group": "I4/mmm", "share_of_atoms": 0.45, "formation_energy_eV_per_atom": -0.06, "structure_is_from": "Alexandria"}, {"formula": "FeNi3", "space_group": "Pm-3m", "share_of_atoms": 0.3, "formation_energy_eV_per_atom": -0.13, "structure_is_from": "the Materials Project"}, {"formula": "NiSb", "space_group": "P6_3/mmc", "share_of_atoms": 0.25, "formation_energy_eV_per_atom": -0.255, "structure_is_from": "the Materials Project"}], "energy_above_that_mixture_meV_per_atom": 79}, "structure": {"cell": {"a": 5.117, "c": 4.141}, "sites": [["Fe", "1a", 0, 0, 0], ["Ni", "3j", 0.5075, 0.4925, 0], ["Ni", "3k", 0.8319, 0.1681, 0.5], ["Sb", "1d", "1/3", "2/3", 0.5]], "relaxed_in": "r²SCAN", "before_relaxation": {"source": "a calculated one from the Alexandria database", "space_group": "P-6m2", "cell": {"a": 5.17, "c": 4.171}, "sites": [["Fe", "1a", 0, 0, 0], ["Ni", "3j", 0.5073, 0.4927, 0], ["Ni", "3k", 0.8333, 0.1667, 0.5], ["Sb", "1d", "1/3", "2/3", 0.5]]}}, "notes_on_the_results": {"notes": ["The formation energy is relative to ferromagnetic bcc Fe, ferromagnetic fcc Ni and rhombohedral Sb.", "Another structure of this formula, one from Alexandria in space group P4/mmm, lies 43 meV per atom below the crystal. That structure has a formation energy of −0.094 eV per atom and 11.8 Å³ per atom, and is listed with 8 atoms in its primitive cell. On its own mesh of k-points, that structure's gap is zero in r²SCAN (a full calculation may find another magnetic order)."]}, "run_times": {"relaxation_and_ground_state": ["The learned potential PET-OMat, first guess at the structure, which DFT may not use (8 atoms): 7 s on 4 vCPUs (Intel Xeon).", "r²SCAN single point, 7 runs: from 10 s (8 atoms, 640 k-points, light settings) to 74 s (16 atoms, 320 k-points, spin-polarised, light settings) on 4 vCPUs (Intel Xeon), summing to 3.9 min.", "r²SCAN single point, 4 runs (spin-polarised): from 20 s (16 atoms, 448 k-points) to 2.2 min (32 atoms, 160 k-points, light settings) on 16 vCPUs, summing to 3.3 min.", "r²SCAN relaxation, 2 runs (spin-polarised): 24 s (8 atoms, 576 k-points, 6 steps) and 53 s (16 atoms, 210 k-points, 5 steps) on 16 vCPUs (Intel Xeon).", "r²SCAN single point with band energies (8 atoms, 1,200 k-points, bands at 209 k-points, spin-polarised): 26 s on 16 vCPUs (Intel Xeon).", "r²SCAN single point with density of states (8 atoms, 252 k-points, 2,016-point k-mesh for the density of states, spin-polarised): 31 s on 4 vCPUs (Intel Xeon).", "r²SCAN+SOC single point with density of states (8 atoms, 252 k-points, 2,016-point k-mesh for the density of states): 49 s on 16 vCPUs (Intel Xeon).", "Together these used 1.9 vCPU-hours."]}}